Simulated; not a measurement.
{"series": "Core levels after adsorption of ZnEt2 on α-Al₂O₃(0001)", "what_changes": "how the surface is ended", "about": "These values are gathered from the members' own records, and the series may have further members that aren't given here. A pair of members is compared in the methods that have both. The methods disagree on it if two put it in opposite orders, each by more than any stated margin, and it's otherwise too close to tell if one is within that margin. Signs are counted likewise. A percentage is null where the mean size is within the margin. Agreement between methods doesn't show that they're right.", "quantities": [{"quantity": "Zn 2p3/2 binding energy from the clean face's vacuum level, in eV", "methods_and_checks": ["Plane-wave PAW DFT in VASP 6.6.1, as the difference of total energies with and without a core hole, corrected on a surface for the hole's periodic images. Each functional takes the same structure, which r²SCAN+rVV10 in our DFT code relaxed, mostly from a learned potential's proposal. Each element's binding energies are tied to one measured line, so the functionals' agreement on their size shows little, and it's their changes between members that test them. The runs have a frozen core, and on our test molecules r²SCAN's 2p shifts of Al, Si, P and S were on average 6 to 7% larger than all-electron PySCF's, by up to 0.6 eV, and some metals' were off by as large a share or more. A small shift whose initial- and final-state parts nearly cancel can be off by a larger one. A member with unlike atoms of an element gives the sort that its note names. Unless the quantity names an element, that atom can be of another element from one member to the next, as the one that binds comes first. Outside metals each face has its own zero, its vacuum level, so a change of binding energy between faces includes that of their potentials, and spectra wouldn't show it as it stands. Members can differ in their site and coverage, and their own records have the known errors."], "members": [{"member": "bare α-Al₂O₃(0001)", "note": "2p3/2 of Zn in ZnEt2, bonded to 2 C, and to O and Al of the surface; its sort is unchecked against measurements", "r²SCAN": 1027.72, "HSE06": 1027.79, "PBEsol": 1027.6}, {"member": "hydroxylated α-Al₂O₃(0001), with 15.3 bridging OH per nm²", "note": "2p3/2 of Zn in ZnEt2, bonded to 2 C, and to O of the surface; its sort is unchecked against measurements", "r²SCAN": 1026.01, "HSE06": 1026.02, "PBEsol": 1025.94}], "agreement": {"margin": 0.1, "all methods": {"on_each_member's_sign": {"agree": 2, "disagree": 0}, "on_each_pair's_order": {"agree": 1, "disagree": 0}}, "HSE06 against r²SCAN": {"on_each_member's_sign": {"agree": 2, "disagree": 0}, "on_each_pair's_order": {"agree": 1, "disagree": 0}, "mean_difference": 0.04, "mean_absolute_difference_as_percent_of_the_mean_size": 0.0, "mean_absolute_difference_in_changes_between_members_as_percent_of_their_mean_size": 3.5}, "PBEsol against r²SCAN": {"on_each_member's_sign": {"agree": 2, "disagree": 0}, "on_each_pair's_order": {"agree": 1, "disagree": 0}, "mean_difference": -0.095, "mean_absolute_difference_as_percent_of_the_mean_size": 0.0, "mean_absolute_difference_in_changes_between_members_as_percent_of_their_mean_size": 2.9}}}, {"quantity": "shift from free ZnEt2's Zn bonded to 2 C, in eV", "methods_and_checks": ["Plane-wave PAW DFT in VASP 6.6.1, as the difference of total energies with and without a core hole, corrected on a surface for the hole's periodic images. Each functional takes the same structure, which r²SCAN+rVV10 in our DFT code relaxed, mostly from a learned potential's proposal. Each element's binding energies are tied to one measured line, so the functionals' agreement on their size shows little, and it's their changes between members that test them. The runs have a frozen core, and on our test molecules r²SCAN's 2p shifts of Al, Si, P and S were on average 6 to 7% larger than all-electron PySCF's, by up to 0.6 eV, and some metals' were off by as large a share or more. A small shift whose initial- and final-state parts nearly cancel can be off by a larger one. A member with unlike atoms of an element gives the sort that its note names. Unless the quantity names an element, that atom can be of another element from one member to the next, as the one that binds comes first. Outside metals each face has its own zero, its vacuum level, so a change of binding energy between faces includes that of their potentials, and spectra wouldn't show it as it stands. Members can differ in their site and coverage, and their own records have the known errors."], "members": [{"member": "bare α-Al₂O₃(0001)", "note": "2p3/2 of Zn in ZnEt2, bonded to 2 C, and to O and Al of the surface; counted from free ZnEt2's Zn bonded to 2 C; its sort is unchecked against measurements", "r²SCAN": -0.69, "HSE06": -0.62, "PBEsol": -0.77}, {"member": "hydroxylated α-Al₂O₃(0001), with 15.3 bridging OH per nm²", "note": "2p3/2 of Zn in ZnEt2, bonded to 2 C, and to O of the surface; counted from free ZnEt2's Zn bonded to 2 C; its sort is unchecked against measurements", "r²SCAN": -2.41, "HSE06": -2.39, "PBEsol": -2.42}], "agreement": {"margin": 0.1, "all methods": {"on_each_member's_sign": {"agree": 2, "disagree": 0}, "on_each_pair's_order": {"agree": 1, "disagree": 0}}, "HSE06 against r²SCAN": {"on_each_member's_sign": {"agree": 2, "disagree": 0}, "on_each_pair's_order": {"agree": 1, "disagree": 0}, "mean_difference": 0.045, "mean_absolute_difference_as_percent_of_the_mean_size": 2.9, "mean_absolute_difference_in_changes_between_members_as_percent_of_their_mean_size": 2.9}, "PBEsol against r²SCAN": {"on_each_member's_sign": {"agree": 2, "disagree": 0}, "on_each_pair's_order": {"agree": 1, "disagree": 0}, "mean_difference": -0.045, "mean_absolute_difference_as_percent_of_the_mean_size": 2.9, "mean_absolute_difference_in_changes_between_members_as_percent_of_their_mean_size": 4.1}}}, {"quantity": "C 1s binding energy from the clean face's vacuum level, in eV", "methods_and_checks": ["Plane-wave PAW DFT in VASP 6.6.1, as the difference of total energies with and without a core hole, corrected on a surface for the hole's periodic images. Each functional takes the same structure, which r²SCAN+rVV10 in our DFT code relaxed, mostly from a learned potential's proposal. Each element's binding energies are tied to one measured line, so the functionals' agreement on their size shows little, and it's their changes between members that test them. The runs have a frozen core, and on our test molecules r²SCAN's 2p shifts of Al, Si, P and S were on average 6 to 7% larger than all-electron PySCF's, by up to 0.6 eV, and some metals' were off by as large a share or more. A small shift whose initial- and final-state parts nearly cancel can be off by a larger one. A member with unlike atoms of an element gives the sort that its note names. Unless the quantity names an element, that atom can be of another element from one member to the next, as the one that binds comes first. Outside metals each face has its own zero, its vacuum level, so a change of binding energy between faces includes that of their potentials, and spectra wouldn't show it as it stands. Members can differ in their site and coverage, and their own records have the known errors."], "members": [{"member": "bare α-Al₂O₃(0001)", "note": "1s of C in ZnEt2, bonded to 2 H, C and Zn, and to Al of the surface; the mean of 1 at 289.68 and 1 at 290.05 in r²SCAN; its sort is unchecked against measurements", "r²SCAN": 289.86, "HSE06": 289.91, "PBEsol": 289.99}, {"member": "hydroxylated α-Al₂O₃(0001), with 15.3 bridging OH per nm²", "note": "1s of C in ZnEt2, bonded to 2 H, C and Zn; its sort is unchecked against measurements", "r²SCAN": 287.88, "HSE06": 287.87, "PBEsol": 288.03}], "agreement": {"margin": 0.1, "all methods": {"on_each_member's_sign": {"agree": 2, "disagree": 0}, "on_each_pair's_order": {"agree": 1, "disagree": 0}}, "HSE06 against r²SCAN": {"on_each_member's_sign": {"agree": 2, "disagree": 0}, "on_each_pair's_order": {"agree": 1, "disagree": 0}, "mean_difference": 0.02, "mean_absolute_difference_as_percent_of_the_mean_size": 0.0, "mean_absolute_difference_in_changes_between_members_as_percent_of_their_mean_size": 3.0}, "PBEsol against r²SCAN": {"on_each_member's_sign": {"agree": 2, "disagree": 0}, "on_each_pair's_order": {"agree": 1, "disagree": 0}, "mean_difference": 0.14, "mean_absolute_difference_as_percent_of_the_mean_size": 0.0, "mean_absolute_difference_in_changes_between_members_as_percent_of_their_mean_size": 1.0}}}, {"quantity": "shift from free ZnEt2's C bonded to 2 H, C and Zn, in eV", "methods_and_checks": ["Plane-wave PAW DFT in VASP 6.6.1, as the difference of total energies with and without a core hole, corrected on a surface for the hole's periodic images. Each functional takes the same structure, which r²SCAN+rVV10 in our DFT code relaxed, mostly from a learned potential's proposal. Each element's binding energies are tied to one measured line, so the functionals' agreement on their size shows little, and it's their changes between members that test them. The runs have a frozen core, and on our test molecules r²SCAN's 2p shifts of Al, Si, P and S were on average 6 to 7% larger than all-electron PySCF's, by up to 0.6 eV, and some metals' were off by as large a share or more. A small shift whose initial- and final-state parts nearly cancel can be off by a larger one. A member with unlike atoms of an element gives the sort that its note names. Unless the quantity names an element, that atom can be of another element from one member to the next, as the one that binds comes first. Outside metals each face has its own zero, its vacuum level, so a change of binding energy between faces includes that of their potentials, and spectra wouldn't show it as it stands. Members can differ in their site and coverage, and their own records have the known errors."], "members": [{"member": "bare α-Al₂O₃(0001)", "note": "1s of C in ZnEt2, bonded to 2 H, C and Zn, and to Al of the surface; the mean of 1 at 0.22 and 1 at 0.60 in r²SCAN; counted from free ZnEt2's C bonded to 2 H, C and Zn; its sort is unchecked against measurements", "r²SCAN": 0.41, "HSE06": 0.44, "PBEsol": 0.37}, {"member": "hydroxylated α-Al₂O₃(0001), with 15.3 bridging OH per nm²", "note": "1s of C in ZnEt2, bonded to 2 H, C and Zn; counted from free ZnEt2's C bonded to 2 H, C and Zn; its sort is unchecked against measurements", "r²SCAN": -1.58, "HSE06": -1.59, "PBEsol": -1.58}], "agreement": {"margin": 0.1, "all methods": {"on_each_member's_sign": {"agree": 2, "disagree": 0}, "on_each_pair's_order": {"agree": 1, "disagree": 0}}, "HSE06 against r²SCAN": {"on_each_member's_sign": {"agree": 2, "disagree": 0}, "on_each_pair's_order": {"agree": 1, "disagree": 0}, "mean_difference": 0.01, "mean_absolute_difference_as_percent_of_the_mean_size": 2.0, "mean_absolute_difference_in_changes_between_members_as_percent_of_their_mean_size": 2.0}, "PBEsol against r²SCAN": {"on_each_member's_sign": {"agree": 2, "disagree": 0}, "on_each_pair's_order": {"agree": 1, "disagree": 0}, "mean_difference": -0.02, "mean_absolute_difference_as_percent_of_the_mean_size": 2.0, "mean_absolute_difference_in_changes_between_members_as_percent_of_their_mean_size": 2.0}}}, {"quantity": "shift from free ZnEt2's C bonded to 3 H and C, in eV", "methods_and_checks": ["Plane-wave PAW DFT in VASP 6.6.1, as the difference of total energies with and without a core hole, corrected on a surface for the hole's periodic images. Each functional takes the same structure, which r²SCAN+rVV10 in our DFT code relaxed, mostly from a learned potential's proposal. Each element's binding energies are tied to one measured line, so the functionals' agreement on their size shows little, and it's their changes between members that test them. The runs have a frozen core, and on our test molecules r²SCAN's 2p shifts of Al, Si, P and S were on average 6 to 7% larger than all-electron PySCF's, by up to 0.6 eV, and some metals' were off by as large a share or more. A small shift whose initial- and final-state parts nearly cancel can be off by a larger one. A member with unlike atoms of an element gives the sort that its note names. Unless the quantity names an element, that atom can be of another element from one member to the next, as the one that binds comes first. Outside metals each face has its own zero, its vacuum level, so a change of binding energy between faces includes that of their potentials, and spectra wouldn't show it as it stands. Members can differ in their site and coverage, and their own records have the known errors."], "members": [{"member": "bare α-Al₂O₃(0001)", "note": "1s of C in ZnEt2, bonded to 3 H and C; counted from free ZnEt2's C bonded to 3 H and C; its sort is unchecked against measurements", "r²SCAN": -0.2, "HSE06": -0.18, "PBEsol": -0.25}, {"member": "hydroxylated α-Al₂O₃(0001), with 15.3 bridging OH per nm²", "note": "1s of C in ZnEt2, bonded to 3 H and C; counted from free ZnEt2's C bonded to 3 H and C; its sort is unchecked against measurements", "r²SCAN": -1.47, "HSE06": -1.47, "PBEsol": -1.48}], "agreement": {"margin": 0.1, "all methods": {"on_each_member's_sign": {"agree": 2, "disagree": 0}, "on_each_pair's_order": {"agree": 1, "disagree": 0}}, "HSE06 against r²SCAN": {"on_each_member's_sign": {"agree": 2, "disagree": 0}, "on_each_pair's_order": {"agree": 1, "disagree": 0}, "mean_difference": 0.01, "mean_absolute_difference_as_percent_of_the_mean_size": 1.2, "mean_absolute_difference_in_changes_between_members_as_percent_of_their_mean_size": 1.6}, "PBEsol against r²SCAN": {"on_each_member's_sign": {"agree": 2, "disagree": 0}, "on_each_pair's_order": {"agree": 1, "disagree": 0}, "mean_difference": -0.03, "mean_absolute_difference_as_percent_of_the_mean_size": 3.6, "mean_absolute_difference_in_changes_between_members_as_percent_of_their_mean_size": 3.1}}}, {"quantity": "shift from the substrate's own line, of a surface atom that the species has changed, in eV", "methods_and_checks": ["Plane-wave PAW DFT in VASP 6.6.1, as the difference of total energies with and without a core hole, corrected on a surface for the hole's periodic images. Each functional takes the same structure, which r²SCAN+rVV10 in our DFT code relaxed, mostly from a learned potential's proposal. Each element's binding energies are tied to one measured line, so the functionals' agreement on their size shows little, and it's their changes between members that test them. The runs have a frozen core, and on our test molecules r²SCAN's 2p shifts of Al, Si, P and S were on average 6 to 7% larger than all-electron PySCF's, by up to 0.6 eV, and some metals' were off by as large a share or more. A small shift whose initial- and final-state parts nearly cancel can be off by a larger one. A member with unlike atoms of an element gives the sort that its note names. Unless the quantity names an element, that atom can be of another element from one member to the next, as the one that binds comes first. Outside metals each face has its own zero, its vacuum level, so a change of binding energy between faces includes that of their potentials, and spectra wouldn't show it as it stands. Members can differ in their site and coverage, and their own records have the known errors."], "members": [{"member": "bare α-Al₂O₃(0001)", "note": "2p3/2 of surface Al bonded to 3 O, and to C of the species; its sort is unchecked against measurements", "r²SCAN": -0.11, "HSE06": -0.05, "PBEsol": 0.0}, {"member": "hydroxylated α-Al₂O₃(0001), with 15.3 bridging OH per nm²", "note": "1s of surface O bonded to H and 2 Al, and to Zn of the species; its sort is unchecked against measurements", "r²SCAN": 1.53, "HSE06": 1.56, "PBEsol": 1.42}], "agreement": {"margin": 0.1, "all methods": {"on_each_member's_sign": {"agree": 1, "disagree": 0, "too_close_to_tell": 1}, "on_each_pair's_order": {"agree": 1, "disagree": 0}}, "HSE06 against r²SCAN": {"on_each_member's_sign": {"agree": 1, "disagree": 0, "too_close_to_tell": 1}, "on_each_pair's_order": {"agree": 1, "disagree": 0}, "mean_difference": 0.045, "mean_absolute_difference_as_percent_of_the_mean_size": 5.5, "mean_absolute_difference_in_changes_between_members_as_percent_of_their_mean_size": 1.8}, "PBEsol against r²SCAN": {"on_each_member's_sign": {"agree": 1, "disagree": 0, "too_close_to_tell": 1}, "on_each_pair's_order": {"agree": 1, "disagree": 0}, "mean_difference": 0.0, "mean_absolute_difference_as_percent_of_the_mean_size": 13.4, "mean_absolute_difference_in_changes_between_members_as_percent_of_their_mean_size": 13.4}}}]}